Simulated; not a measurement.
{"formula": "KPrO2", "space_group": "R-3m", "property": "lattice thermal conductivity", "of": {"temperature_K": 300}, "method": {"name": "the phonons' Boltzmann equation with three-phonon, four-phonon and isotope scattering, and wave-like tunnelling between branches, on forces from r²SCAN", "program": "Our DFT code, phono3py 4.13 and FourPhonon 1.3, with our own scripts for the force constants", "known_error": "In our test of r²SCAN near 300 K on 44 crystals that are bonded in three dimensions, it lay typically 13% above single crystals' measured values and 50% above polycrystals', and one in ten was off by a factor of 2."}, "notes": ["The conductivity is a mean over directions, for the perfect lattice as it is at 0 K, whether or not that survives to this temperature.", "The force constants were fitted to the forces in 108 randomly displaced supercells, with Born charges found by perturbation theory in our DFT code with r²SCAN.", "The strongest bonds set the cubic forces' share, which says little of a loosely held atom.", "The carriers' medians are weighted by the heat that each mode carries, and that of the free path needn't be the product of the other two. These medians follow whichever modes still carry the heat, so more scattering can raise them.", "The carriers' speed along a direction is only its part that way, and the figures that name no direction are of the mean.", "Branches are counted from the lowest at each wavevector.", "The phonons' mesh has 3,969 wavevectors, and a listed mode's share of the heat is that of all its equivalent wavevectors together. The modes nearest Γ also stand for the longer waves that the mesh misses, so their shares, and those of the lowest frequencies, depend on the mesh.", "Tunnelling between branches is in the conductivity, and is left out of the shares of the heat and of the medians.", "The grains' walls are taken to scatter every phonon. The values by axis within one grain have the bulk crystal's tunnelling.", "The 4f levels of Pr, which scatter phonons and hold heat in a real crystal, are left out.", "Wavevectors q are in the reciprocal axes of the conventional cell.", "Our tests of these vibrations against measurement had no crystal with a partly filled 4f shell in the core.", "The remaining notes are on the crystal's structure and ground state.", "Pr is calculated as trivalent, with its 4f electrons held in the core, so their moment and levels are left out. Its PAW file is pslibrary's, regenerated with an added f projector that was set by agreement with VASP.", "Pr's filled 4f level can really lie above the anions' bands, and narrow the gap greatly.", "The gap in r²SCAN is usually too narrow, unless a real 4f level lies inside it."], "caution": "The crystal's structure or ground state is in some doubt; see the notes after the results.", "values": {"conductivity_W_per_m_K": 5.9, "conductivity_by_axis_W_per_m_K": {"a": 7.4, "b": 7.4, "c": 2.9}, "isotopically_pure_conductivity_W_per_m_K": 6.0, "conductivity_in_100_nm_grains_W_per_m_K": 4.3, "conductivity_by_axis_within_one_100_nm_grain_W_per_m_K": {"a": 5.5, "b": 5.5, "c": 1.9}, "frequency_below_which_heat_is_carried_in_100_nm_grains_cm-1": {"50%": 97, "90%": 227}, "percent_of_heat_by_the_lowest_three_branches_in_100_nm_grains": 64, "lattice_thermal_diffusivity_mm2_per_s": 2.9, "isochoric_heat_capacity_MJ_per_m3_K": 2.02, "heat_carriers": {"median_free_path_nm": 20, "median_speed_km_per_s": 3.0, "median_lifetime_ps": 6.4, "percent_of_heat_capacity_that_carries_half_the_heat": 1.9}, "heat_carriers_along_the_best_direction": {"median_speed_km_per_s": 2.3, "median_lifetime_ps": 5.7, "percent_of_heat_capacity_that_carries_half_the_heat": 1.4}, "heat_carriers_along_the_worst_direction": {"median_speed_km_per_s": 2.1, "median_lifetime_ps": 13, "percent_of_heat_capacity_that_carries_half_the_heat": 0.29}, "frequency_below_which_heat_is_carried_cm-1": {"50%": 77, "90%": 160}, "percent_of_heat_by_frequency_cm-1": {"0 to 50": 31, "50 to 100": 32, "100 to 150": 26, "150 to 200": 4, "200 to 250": 0, "250 to 300": 4, "over 300": 3}, "percent_of_heat_by_branch": {"1": 14, "2": 30, "3": 28, "4": 10, "5": 9, "6": 2, "7 to 12": 7}, "modes_that_carry_the_most_heat": [{"branch": 3, "at": "q = (1/21, 0, 0)", "equivalent_wavevectors": 6, "frequency_cm-1": 30, "speed_km_per_s": 6.0, "lifetime_ps": 62, "percent_of_heat": 5.5}, {"branch": 2, "at": "q = (1/21, 0, 0)", "equivalent_wavevectors": 6, "frequency_cm-1": 18, "speed_km_per_s": 3.5, "lifetime_ps": 92, "percent_of_heat": 2.9}, {"branch": 2, "at": "q = (1/21, 0, 1/3)", "equivalent_wavevectors": 6, "frequency_cm-1": 25, "speed_km_per_s": 3.1, "lifetime_ps": 84, "percent_of_heat": 2.1}, {"branch": 1, "at": "q = (1/21, 0, 1/3)", "equivalent_wavevectors": 6, "frequency_cm-1": 23, "speed_km_per_s": 3.1, "lifetime_ps": 80, "percent_of_heat": 1.9}, {"branch": 2, "at": "q = (0, 1/21, 1/3)", "equivalent_wavevectors": 6, "frequency_cm-1": 25, "speed_km_per_s": 3.2, "lifetime_ps": 69, "percent_of_heat": 1.8}, {"branch": 3, "at": "q = (1/21, 1/21, 0)", "equivalent_wavevectors": 6, "frequency_cm-1": 52, "speed_km_per_s": 5.8, "lifetime_ps": 23, "percent_of_heat": 1.5}, {"branch": 3, "at": "q = (0, 0, 1/3)", "equivalent_wavevectors": 2, "frequency_cm-1": 27, "speed_km_per_s": 4.5, "lifetime_ps": 63, "percent_of_heat": 1.5}, {"branch": 3, "at": "q = (0, 1/21, 1/3)", "equivalent_wavevectors": 6, "frequency_cm-1": 37, "speed_km_per_s": 5.0, "lifetime_ps": 24, "percent_of_heat": 1.5}], "heat_capacity_weighted_anharmonic_linewidth_percent_of_frequency": 2.7, "cubic_forces_at_classical_thermal_displacements_percent_of_harmonic": 20, "four_phonon_percent_of_heat_carrying_phonons_scattering": 10, "tunnelling_percent_of_conductivity": 3}, "structure": {"cell": {"a": 3.663, "c": 18.761}, "sites": [["K", "3a", 0, 0, 0], ["Pr", "3b", 0, 0, 0.5], ["O", "6c", 0, 0, 0.2316]], "relaxed_in": "r²SCAN", "starting_structure": "a measured one from the Crystallography Open Database"}, "ground_state": {"method": "r²SCAN", "program": "our DFT code", "energy_above_hull_meV_per_atom": 0, "magnetic_order_without_4f_moments": "none"}, "notes_on_the_results": {"notes": ["The conductivity would be 13% higher without four-phonon scattering, and 3% lower in the relaxation-time approximation.", "Our own correction for the longest sound waves, which phono3py's mesh samples poorly, gives 8% of the conductivity.", "Tunnelling isn't calculated again for the mean values without four-phonon scattering, with one isotope of each element and in grains, but is held at 0.17 W/(m K).", "By the fitted force constants, the lowest optical mode at Γ is 94 cm⁻¹, moving the atoms mostly perpendicular to c, with 80% of its kinetic energy on K and 20% on Pr; and the lowest mode of the waves that double the cell, at q = (0, 0, 3/2), is 45 cm⁻¹, moving the atoms mostly perpendicular to c, with 87% of its kinetic energy on Pr and 13% on O.", "A separate calculation of its harmonic spectrum, by frozen waves, found no imaginary mode at its own wavevectors.", "The remaining notes are on the crystal's structure and ground state.", "Learned potentials relaxed some other structures of this formula and put them higher, and DFT didn't calculate them, so one may still be lower."]}, "run_times": {"this_property": ["Drawing of randomly displaced supercells: 1 s on 4 vCPUs (AMD EPYC).", "Our DFT code, r²SCAN single point, 110 runs: from 7 s (16 atoms, 2×2×2 k-mesh) to 28 s (32 atoms, 2×2×2 k-mesh) on 4 vCPUs (AMD EPYC), summing to 28 min.", "Our DFT code, r²SCAN single point, 2 runs (32 atoms, 18 k-points): 10 to 19 s each on 16 vCPUs (AMD EPYC).", "Our DFT code, r²SCAN DFPT permittivity and Born charges with their ground state (4 atoms, 196 k-points, 256-point k-mesh for the field's response in a reduced basis, 672-point k-mesh for the sum of the electric susceptibility): 2.1 min on 4 vCPUs (AMD EPYC).", "phono3py and FourPhonon, phonon Boltzmann transport with three-phonon scattering and randomly sampled four-phonon processes, after a fit of force constants to given forces (4 atoms, 3,969 three-phonon q-points): 4.0 min on 16 vCPUs (AMD EPYC).", "Together these used 3.2 vCPU-hours."]}}